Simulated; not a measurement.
{"formula": "Ag2HgGeTeS3", "space_group": "Cm", "property": "band gap under pressure", "method": {"name": "r²SCAN+rVV10, from cells of slightly less and more volume with the shape and atoms relaxed, at 0 K", "program": "dft", "known_error": "In our tests of r²SCAN on nine mostly stiff crystals without moments, the gap's dE/d ln V was on average 1.0 eV from the measured one and its dE/dP 7 meV per GPa, though a soft crystal's error per GPa can be many times that."}, "notes": ["The remaining notes are on the crystal's structure and ground state.", "The ground state's two gaps alone don't show whether spin–orbit coupling has inverted the bands.", "r²SCAN+rVV10 puts Cu's and Ag's filled d levels too high, so such a compound's gap is typically 0.6 to 1.1 eV too narrow, and can close."], "caution": "Some of these results are doubtful; see the notes after them.", "structure": {"cell": {"a": 8.299, "b": 7.956, "c": 7.139, "beta": 124.1}, "sites": [["Ag", "4b", 0, 0.1998, 0], ["Hg", "2a", 0.4423, 0, 0.477], ["Ge", "2a", 0.9406, 0, 0.4612], ["Te", "2a", 0.3139, 0, 0.7557], ["S", "2a", 0.8216, 0, 0.6726], ["S", "4b", 0.3535, 0.2756, 0.2332]], "relaxed_in": "r²SCAN+rVV10", "starting_structure": "a calculated one from the Open Quantum Materials Database"}, "values": {"gap_slope_with_pressure_meV_per_GPa": 43.2, "gap_slope_with_log_volume_eV": -2.09, "least_direct_gap_slope_with_log_volume_eV": -1.81, "hydrostatic_bulk_modulus_GPa": 48.4}, "ground_state": {"method": "r²SCAN+rVV10", "program": "dft", "energy_above_hull_meV_per_atom": 41, "band_gap_eV": 0.23, "band_gap_with_spin_orbit_eV": 0.23, "magnetic_order": "none"}, "notes_on_the_results": {"notes": ["With 1% less and more volume (steps of 0.01 in ln V), and the shape and atoms relaxed, the pressure changes by +0.50 and −0.47 GPa, which is a bulk modulus of 48.4 GPa. Each 1% of volume changes a by 0.25%, b by 0.41% and c by 0.36%, and the angles too.", "The r²SCAN+rVV10 gap changes by +22 meV when squeezed and by −20 meV when stretched, so dE/d ln V is −2.09 eV and dE/dP is 43.2 meV per GPa.", "The least direct gap changes by +19 meV when squeezed and by −17 meV when stretched, so its dE/d ln V is −1.81 eV and its dE/dP is 37.3 meV per GPa.", "Spin–orbit coupling may invert the bands, and these values, which leave it out, could then be far off."]}, "run_times": {"this_property": ["r²SCAN+rVV10 relaxation in a fixed cell, 9 runs (8 atoms, 200 k-points): from 12 s (1 step) to 32 s (6 steps) on 16 vCPUs (AMD EPYC), summing to 3.1 min.", "r²SCAN+rVV10 single point with band energies, 3 runs (8 atoms, 128 k-points, bands at 174 k-points): 11 to 16 s each on 16 vCPUs (AMD EPYC), summing to 41 s.", "Together these used 61 vCPU-minutes."]}}